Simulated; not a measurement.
{"formula": "C15H12ClN3O", "space_group": "P-1", "property": "spin–orbit splittings at the band edges", "method": {"name": "r²SCAN with spin–orbit coupling", "program": "dft", "known_error": "In our tests on 11 semiconductors with no atom heavier than tellurium, r²SCAN's split-off energies were typically 5% under the measured ones (in Carrier and Wei, arXiv:cond-mat/0403409), while its gaps are usually too narrow, and its spin splittings have had only one test against measurement (Sakano et al., arXiv:1205.3005)."}, "notes": ["The bands, and so the gap, were made self-consistent with spin–orbit coupling, with no atom moved.", "The crystal has an inversion, which with time reversal keeps every level twofold, so no band's spins are split.", "Coordinates of k are in the reciprocal axes of the conventional cell.", "The remaining notes are on the crystal's structure and ground state.", "In a crystal of molecules, the gap in r²SCAN+rVV10 was typically 35 to 45% narrower than by G₀W₀ in our tests."], "values": {"r²SCAN_gap_without_the_coupling_eV": 3.06, "r²SCAN_gap_with_the_coupling_eV": 3.06, "valence_top_at": "near k = (0.42, 0.17, −0.21)", "conduction_bottom_at": "zone-boundary point k = (0.5, 0, 0)", "valence_spin_splitting_meV": 0, "valence_spin_splitting_coefficient_α_eV_Å": 0, "conduction_spin_splitting_meV": 0, "conduction_spin_splitting_coefficient_α_eV_Å": 0}, "structure": {"cell": {"a": 7.097, "b": 7.893, "c": 11.275, "alpha": 93.77, "beta": 96.55, "gamma": 101.77}, "sites": [["C", "2i", 0.0268, 0.3182, 0.2258], ["C", "2i", 0.0541, 0.8119, 0.691], ["C", "2i", 0.1307, 0.4879, 0.2962], ["C", "2i", 0.1269, 0.9961, 0.7408], ["C", "2i", 0.1299, 0.051, 0.8614], ["C", "2i", 0.1929, 0.1166, 0.6616], ["C", "2i", 0.1971, 0.2253, 0.9021], ["C", "2i", 0.2625, 0.2887, 0.7046], ["C", "2i", 0.2652, 0.3459, 0.8243], ["C", "2i", 0.2786, 0.7905, 0.2502], ["C", "2i", 0.3041, 0.8937, 0.3587], ["C", "2i", 0.3298, 0.8568, 0.1429], ["C", "2i", 0.3845, 0.068, 0.3547], ["C", "2i", 0.4095, 0.0338, 0.1408], ["C", "2i", 0.4358, 0.1366, 0.2477], ["H", "2i", 0.0343, 0.5412, 0.3499], ["H", "2i", 0.091, 0.6649, 0.8414], ["H", "2i", 0.0828, 0.9577, 0.9239], ["H", "2i", 0.1265, 0.264, 0.1754], ["H", "2i", 0.1864, 0.0742, 0.5678], ["H", "2i", 0.1982, 0.2711, 0.9948], ["H", "2i", 0.2511, 0.4662, 0.3586], ["H", "2i", 0.2603, 0.8414, 0.4402], ["H", "2i", 0.3199, 0.4813, 0.8572], ["H", "2i", 0.4092, 0.1554, 0.436], ["H", "2i", 0.4512, 0.0892, 0.06], ["H", "2i", 0.4989, 0.274, 0.2501], ["O", "2i", 0.059, 0.7679, 0.5857], ["N", "2i", 0.2073, 0.6182, 0.2186], ["N", "2i", 0.2151, 0.5806, 0.101], ["N", "2i", 0.2873, 0.7219, 0.0542], ["Cl", "2i", 0.3481, 0.437, 0.6052]], "relaxed_in": "r²SCAN+rVV10", "starting_structure": "a measured one from the Crystallography Open Database"}, "ground_state": {"method": "r²SCAN+rVV10", "program": "dft", "energy_above_hull_meV_per_atom": 285, "magnetic_order": "none"}, "notes_on_the_results": {"notes": ["Without the coupling, neither edge is a threefold level that lies clear of the other bands, so no split-off energy is given.", "The remaining notes are on the crystal's structure and ground state.", "Its volume ends 7% smaller than in the measured structure from which it began. The calculation leaves out thermal and zero-point expansion."]}, "run_times": {"this_property": ["r²SCAN single point, 2 runs (64 atoms): 8 s (18 k-points) and 20 s (72 k-points) on 16 vCPUs.", "r²SCAN single point with band energies, 2 runs (64 atoms, 18 k-points): 11 s (bands at 30 k-points) and 28 s (bands at 53 k-points) on 16 vCPUs.", "r²SCAN+SOC single point with band energies (64 atoms, 18 k-points, with a search for the band edges over many further k-points): 20 s on 16 vCPUs (AMD EPYC).", "Together these used 23 vCPU-minutes."]}}